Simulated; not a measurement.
{"formula": "CuAlTeSe", "space_group": "Cc", "property": "effective masses", "method": {"name": "r²SCAN without spin–orbit coupling or phonons, as the bare bands' conductivity masses, averaged over each edge's carriers at 300 K", "program": "The DFT code and BoltzTraP2 26.3.1", "known_error": "In our tests against HSE06 with spin–orbit coupling, r²SCAN's mean masses were 8% off for the electrons of 12 semiconductors and 13% off for the holes of nine, which were mostly too light."}, "notes": ["A carrier's mass is the harmonic mean over directions.", "The distance to the next band is the least at one k-point, among the states within 0.1 eV of the edge.", "Spin–orbit coupling on its heavy atoms can change the masses markedly.", "The remaining notes are on the crystal's structure and ground state.", "r²SCAN puts Cu's and Ag's filled d levels too high, so such a compound's gap is typically 0.6 to 1.1 eV too narrow, and can close."], "values": {"electron_mass_mₑ": 0.15, "electron_masses_by_direction_mₑ": {"at 6° from c": 0.14, "along b": 0.16, "at 6° from the normal to the bc plane": 0.16}, "electron_density_of_states_mass_mₑ": 0.15, "effective_density_of_conduction_states_at_300_K_per_cm3": 1.4e+18, "conduction_bottom_at": "Γ", "distance_to_the_next_conduction_band_eV": 0.31, "hole_mass_mₑ": 0.59, "hole_masses_by_direction_mₑ": {"at 16° from the normal to the bc plane": 0.31, "along b": 0.87, "at 16° from c": 1.6}, "hole_density_of_states_mass_mₑ": 0.7, "effective_density_of_valence_states_at_300_K_per_cm3": 1.5e+19, "valence_top_at": "Γ", "distance_to_the_next_valence_band_eV": 0.09}, "structure": {"cell": {"a": 8.228, "b": 8.224, "c": 7.036, "beta": 125}, "sites": [["Cu", "4a", 0, 0.1374, 0], ["Al", "4a", 0.0245, 0.3869, 0.499], ["Te", "4a", 0.1355, 0.1218, 0.7498], ["Se", "4a", 0.1385, 0.3758, 0.2491]], "relaxed_in": "r²SCAN", "starting_structure": "a calculated one from the Open Quantum Materials Database"}, "ground_state": {"method": "r²SCAN", "program": "dft", "energy_above_hull_meV_per_atom": 16, "magnetic_order": "none"}, "run_times": {"this_property": ["r²SCAN single point with band energies, 2 runs (8 atoms, 60 k-points): 8 s (bands at 18 k-points) and 15 s (bands at 72 k-points) on 4 vCPUs (AMD EPYC).", "r²SCAN single point with band energies, 4 runs (8 atoms, 60 k-points): from 13 s (bands at 295 k-points) to 29 s (bands at 320 k-points) on 16 vCPUs, summing to 85 s.", "BoltzTraP2, band interpolation and Boltzmann transport (8 atoms, 5 bands, 613 irreducible k-points): 36 s on 4 vCPUs (AMD EPYC).", "Together these used 27 vCPU-minutes."]}}